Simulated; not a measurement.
{"kind": "a ferroelectric domain wall in a random alloy", "material": "Hf₀.₅₀₀Zr₀.₅₀₀O₂", "phase": "the polar orthorhombic phase (Pca2₁), with its long axis a, its polar and spacer layers of oxygen stacked along b, and its polar axis c. Its non-polar parent is taken as the cubic fluorite", "condition": "on its own relaxed lattice", "wall": "180° wall on (010), with the tetragonal pattern reversed and the polar layers in register, which is locally Pbca", "domains": "B is A under the operation (a,b,−c) about a cation's site of the cubic fluorite. The tetragonal pattern is the oxygen columns' alternating shift along a.", "route": "As the wall moves, the threefold oxygens pass through the cations' plane, into the next tetrahedron along c. A layer that is half switched shears towards the monoclinic phase, and isn't counted as a form of this wall.", "method": "Plane-wave PAW DFT at 0 K, with no applied field and no zero-point energy, in the DFT code, whose builds are named with the runs below. The main method is r²SCAN+rVV10, on whose forces the structures were relaxed. The periodic cell has 168 sites and two walls, and is 35 Å long. It holds one random arrangement (number 1), with the guests spread evenly over the planes, and its lattice is the single domain's, relaxed in the host's shape. The wall's energy is the mean of four walls, from two cells in which the domains have changed places, so that the alloy's local preference for either domain cancels. One wall was then put at four places, 5.0 Å apart, which climbing elastic bands join. The learned potential PET-MAD proposed starts and steps. It relaxed 6 shaken copies of each single domain, 11 of each place of the wall and several starting paths for each band, and DFT tried the lowest. A copy of a single domain in which a row had reversed wasn't counted, though in a rich alloy one can be lower. The values in r²SCAN, PBEsol, LDA and HSE06 are single points on the main method's structures, stretched as each one's lattice of the pure host is, which tend to agree better than separate relaxations would. In a rich alloy the pure host's stretch leaves the other methods under stress. The DFT code's energies are on a shifted 2×2×1 k-mesh, at a cutoff of 540 eV (510 in HSE06). Its search for lower electronic states was on for each of those points, which were closed shells, without spin.", "numerical_checks": "One arrangement in a small cell is only a sample. Along one series of AlScN the wall's energy strayed from a smooth trend by up to about 20%. Barriers hold only for the cell that is named, since in AlN eight lone defects' effects on one changed by 100% of their mean size, on average, in a cell of twice the area.", "series": ["The 180° wall on (010), with the tetragonal pattern reversed and the polar layers in register, which is locally Pbca, moving so that the threefold oxygens pass through the cations' plane, into the next tetrahedron along c, in HfO₂ alloyed with Zr, in arrangement 1, changing the share of its Hf that is replaced", "The 180° wall on (010), with the tetragonal pattern reversed and the polar layers in register, which is locally Pbca, moving so that the threefold oxygens pass through the cations' plane, into the next tetrahedron along c, in HfO₂ with about 50% of its Hf replaced, in arrangement 1, changing the guests"], "lab_check": "No measured wall energy, barrier or binding energy was found for HfO₂ or ZrO₂, so these values are unchecked. Of the first twelve 180° walls calculated in Hf₀.₅Zr₀.₅O₂, the main method's lowest is the one that is locally Pbca, which is the one that has been imaged (PMC8814215). That is a weak test, since earlier calculations agree. A preprint's line scans find more La at two of HfO₂'s walls than in the domains (arXiv:2603.15041), and our mark, set beforehand, was that La paired with a vacancy binds by over 0.05 eV at more than half of the walls. It does so at four of the six that were calculated, one of them by only 0.07 eV, and the other two give no binding, since the vacancy hops. That too is weak, as it tests only a sign, and our rule for telling a hop was settled after those runs.", "wall_energy_mJ_per_m2": {"r²SCAN+rVV10": -31, "r²SCAN": -20, "PBEsol": -24, "LDA": -32, "HSE06": -11}, "mean_barrier_of_the_three_steps_in_both_directions_mJ_per_m2": {"r²SCAN+rVV10": 235, "r²SCAN": 243, "PBEsol": 232, "LDA": 247, "HSE06": 268}, "agreement": "The methods agree on the sign of the wall's energy, and span 66% of the largest value. The methods agree on the sign of the mean barrier to one step of the wall, and span 13% of the largest value.", "frame": "The wall lies in the xy plane, with the domain A above it and B below, and a step moves it upwards, so that B grows. From the non-polar parent, A's cations are shifted against its anions towards +x, and B's towards −x, and at a 90° wall both towards +z as well. A row is a line of atoms along x.", "steps": [{"band": 1, "cations_beside_the_oxygens_that_move": {"Zr": 4, "Hf": 4}, "barrier_upwards_and_downwards_eV": {"r²SCAN+rVV10": [0.797, 0.82], "r²SCAN": [0.83, 0.849], "PBEsol": [0.785, 0.803], "LDA": [0.82, 0.843], "HSE06": [0.911, 0.92]}}, {"band": 2, "cations_beside_the_oxygens_that_move": {"Zr": 4, "Hf": 4}, "barrier_upwards_and_downwards_eV": {"r²SCAN+rVV10": [0.729, 0.73], "r²SCAN": [0.761, 0.762], "PBEsol": [0.724, 0.725], "LDA": [0.756, 0.757], "HSE06": [0.852, 0.853]}}, {"band": 3, "cations_beside_the_oxygens_that_move": {"Hf": 4, "Zr": 4}, "barrier_upwards_and_downwards_eV": {"r²SCAN+rVV10": [0.81, 0.793], "r²SCAN": [0.841, 0.826], "PBEsol": [0.795, 0.782], "LDA": [0.833, 0.816], "HSE06": [0.917, 0.909]}}], "in_r²SCAN+rVV10": {"lattice_Å": {"a": 5.25, "b": 5.04, "c": 5.063}, "shift_between_the_domains_as_a_share_of_the_pure_host's": 1.011, "wall's_area_in_the_cell_Å2": 53.2, "pure_host's_wall_energy_mJ_per_m2": -39, "bonds_and_charges": {"about": "An ion's neighbours are the counter-ions within 1.27 times the mean of its three shortest bonds.", "in_a_single_domain": {"O": {"least_and_most_Bader_charge": [-1.37, -1.34]}, "Zr": {"ions_by_number_of_neighbours": {"7": 28}, "shortest_mean_longest_bond_Å": [2.028, 2.158, 2.258], "least_and_most_Bader_charge": [2.69, 2.69]}, "Hf": {"ions_by_number_of_neighbours": {"7": 28}, "shortest_mean_longest_bond_Å": [2.021, 2.145, 2.241], "least_and_most_Bader_charge": [2.73, 2.73]}}, "within_2.9_Å_of_the_walls": {"O": {"least_and_most_Bader_charge": [-1.37, -1.34]}, "Zr": {"ions_by_number_of_neighbours": {"7": 8}, "shortest_mean_longest_bond_Å": [2.032, 2.157, 2.231], "least_and_most_Bader_charge": [2.69, 2.69]}, "Hf": {"ions_by_number_of_neighbours": {"7": 8}, "shortest_mean_longest_bond_Å": [2.027, 2.143, 2.217], "least_and_most_Bader_charge": [2.73, 2.73]}}}, "about_the_shift_between_the_domains": "It's the oxygens' travel on this route, which grows as the polar distortion weakens."}, "gap_on_the_k-mesh,_which_misses_Γ,_in_a_single_domain_and_with_the_walls_eV": {"r²SCAN+rVV10": [4.74, 4.65], "HSE06": [5.85, 5.75]}, "structure_in_r²SCAN+rVV10": {"about": "The atoms within 2.9 Å of the plane where the domains were joined, in Å.", "cell": [[5.063, 5.25, 0.0], [-5.063, 5.25, 0.0], [0.002, 0.002, 35.212]], "atoms": ["O -0.646 1.956 -2.122", "O -3.156 5.933 -2.120", "O -0.600 4.580 -2.885", "O 1.932 3.293 -2.884", "O -0.625 7.203 -2.125", "O -3.162 0.672 -2.115", "O -5.659 4.575 -2.900", "O -3.150 3.294 -2.880", "Zr 0.022 0.173 -1.160", "Hf 2.567 2.444 -1.154", "Hf 0.027 5.430 -1.155", "Hf -2.508 2.444 -1.155", "O 1.294 1.371 0.227", "O -1.250 6.494 0.215", "O 1.260 3.883 -0.235", "O 3.782 3.991 -0.227", "O 1.287 6.612 0.223", "O -1.256 1.251 0.223", "O -3.798 3.873 -0.217", "O -1.280 3.998 -0.232", "Zr -0.015 2.801 1.157", "Hf -2.550 5.067 1.153", "Zr -0.009 8.051 1.165", "Hf 2.516 5.072 1.151", "O -1.906 5.928 2.878", "O 0.649 4.590 2.114", "O 3.159 3.306 2.115", "O -1.909 0.677 2.886", "O -4.429 4.597 2.120", "O -1.908 3.307 2.127"]}, "run_times": ["r²SCAN+rVV10 relaxation of the unit cell, with starts or steps proposed by the learned potential PET-MAD, and its Berry phases (12 atoms): 73 s on 8 vCPUs (AMD EPYC).", "r²SCAN+rVV10 relaxations and elastic bands of a clean wall in the DFT code, with starts or steps proposed by the learned potential PET-MAD (84 atoms): 2,595 s on 8 vCPUs (AMD EPYC).", "r²SCAN+rVV10 single points, with a search for lower electronic states (84 atoms): 558 s on 8 vCPUs (AMD EPYC).", "r²SCAN+rVV10 relaxations of the alloy's two single domains, in the DFT code, with starts or steps proposed by the learned potential PET-MAD (168 atoms): 356 s on 8 vCPUs (AMD EPYC).", "r²SCAN+rVV10 relaxations of the alloy with the wall at one place, in the DFT code, with starts or steps proposed by the learned potential PET-MAD, 5 runs (168 atoms): 195 to 283 s each on 8 vCPUs (AMD EPYC).", "r²SCAN+rVV10 elastic bands of one step of the wall, in the DFT code, with starts or steps proposed by the learned potential PET-MAD, 3 runs (168 atoms): 1,398 to 1,960 s each on 8 vCPUs (AMD EPYC).", "r²SCAN+rVV10 single points, with a search for lower electronic states (168 atoms): 1,155 s on 16 vCPUs (AMD EPYC).", "r²SCAN relaxation of the unit cell, with starts or steps proposed by the learned potential PET-MAD, and its Berry phases (12 atoms): 61 s on 8 vCPUs (AMD EPYC).", "r²SCAN single points, with a search for lower electronic states (168 atoms): 1,113 s on 16 vCPUs (AMD EPYC).", "PBEsol relaxation of the unit cell, with starts or steps proposed by the learned potential PET-MAD, and its Berry phases (12 atoms): 63 s on 8 vCPUs (AMD EPYC).", "PBEsol single points, with a search for lower electronic states (168 atoms): 259 s on 16 vCPUs (AMD EPYC).", "LDA relaxation of the unit cell, with starts or steps proposed by the learned potential PET-MAD, and its Berry phases (12 atoms): 55 s on 8 vCPUs (AMD EPYC).", "LDA single points, with a search for lower electronic states (168 atoms): 323 s on 16 vCPUs (AMD EPYC).", "HSE06 relaxation of the unit cell, with starts or steps proposed by the learned potential PET-MAD (12 atoms): 63 s on 8 vCPUs (AMD EPYC).", "HSE06 single points, with a search for lower electronic states (168 atoms): 192 s on one H200."]}